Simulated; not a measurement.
{"material": "amorphous SiO₂/largely crystalline HfO₂ with an oxide layer of 75% Tm and 25% C", "family": "dipole layers between amorphous silica and largely crystalline hafnia", "design": {"dopant": "Tm", "codopant": "C", "share": 25}, "added_cations_1e14_per_cm2": {"C": 1.81, "Tm": 5.44}, "method": "Learned potentials made this structure. NEP89 quenched the two films, and PET-MAD relaxed them, and then, with every mass set to 25 u, melted the middle of the stack at 5000 K, held it at 3200 K for 4.5 ps, cooled it to 1400 K in 9 ps and then to 100 K, and relaxed it. r²SCAN in our DFT code at 500 eV (PAW, Γ point, dipole correction) then relaxed it for up to 12 steps, towards 0.12 eV/Å. Atoms tagged 0 stayed where the potentials put them, and those tagged 2 moved as one body. The undoped stacks' and crystalline oxides' values were calculated beforehand in our DFT code, with the same PAW files. A threshold shift is the vacuum step of a blank, which is the same stack with a layer of HfO₂, less this stack's. The learned potential is poor for open 4f shells, so it melted Lu in place of Tm, and only the DFT relaxation tells the two apart. There Tm is trivalent, with its 4f electrons held in the core, so their levels are left out of the gap. In trials with C alone, no chain of bonds joined the silica to the hafnia in 12 of 16 cells. The shift of such a cell is that of two separate faces with the oxide between them, and not of a bonded gate stack. About half of the carbon was free CO₂.", "check_against_measurements": "This method missed its check: for six elements, differences between mean shifts were 0.32 V off, where 0.25 was allowed and predicting no change gives 0.44. That supports a large change's direction, and not its size. The other quantities are unchecked. No measured shift was compared for C. No measured shift was compared for Tm.", "limits": "There is no silicon channel, gate metal or fixed charge, and the layer was put at the interface by hand. The potentials have no explicit long-range electrostatics. PET-MAD's energies favour large dipoles more than r²SCAN's do, so it probably exaggerates differences between layers. The slab's free faces can set its gap. The melt's height is fixed by an assumed volume for each oxide, which the added thickness mostly repeats.", "note": "This is one small glass. Its step scatters from glass to glass by 0.6 to 1.2 V, depending on the layer, so only the mean of many is a prediction. A state's shares are as our DFT code divides it among the atoms, and another division would give other shares.", "caution": "Some of these results are doubtful; see the notes after them.", "zero_of_the_shifts": "The blank only adds HfO₂ to HfO₂, which should shift nothing, yet its vacuum step lies 0.26 ± 0.05 V from that of the stack with no layer, for an unknown cause. So the zero of these shifts is unsure by about that much, and those from the blank were mostly more negative than the measured ones.", "threshold_shift_of_all_cells_V": {"mean": -0.318, "standard_error": 0.092, "cells": 124, "mean_from_the_stack_with_no_layer": -0.047}, "r2SCAN": {"vacuum_step_hafnia_less_silica_eV": -0.007, "slab_gap_eV": 3.616, "highest_filled_state_shares": {"Si": 0.0, "O": 0.94, "Hf": 0.02, "Tm": 0.03, "C": 0.0}, "lowest_empty_state_shares": {"Si": 0.21, "O": 0.69, "Hf": 0.03, "Tm": 0.07, "C": 0.01}, "threshold_shift_V": -1.834, "largest_force_left_eV_per_angstrom": 0.802, "dopants": {"C": {"effective_coordination_number": 2.46, "oxygen_bond_angstrom": 1.223, "share_of_its_oxygens_on_Si": 0.0, "share_of_its_oxygens_on_Hf": 0.0}, "Tm": {"effective_coordination_number": 4.74, "oxygen_bond_angstrom": 2.194, "share_of_its_oxygens_on_Si": 0.38, "share_of_its_oxygens_on_Hf": 0.42}}, "Si_O_Si_bridges": 41, "oxygens_on_one_Si": 13, "O_O_bonds": 0}, "structure_from_the_learned_potentials": {"cell_angstrom": [10.5, 10.5, 30.0], "elements": "Si O O O O Si Si O O O Si O Si O O Si Si O Si Si O O O O O O O Si O O Si O O O O O O O Si O Si Si O O Si O Si O O O O Si O O O O Si O O O Si O O Si O O Si O O Si Si Si O O O O Hf O O Hf Hf O O O O O Hf O O O O O Hf O O O Hf O O O O O O Hf O O Hf Hf Hf O O O O O Hf O O Hf Hf Hf O O Hf O O Hf O O O O Hf Hf O O Hf O Hf O Hf Hf O Hf Hf O O O O O Tm Tm O Tm O Tm O Tm O O C O O O Tm C O", "tags": "111110100100100011010101010011010011110010011010100100100001111001011011112111211211121112121122212211112122121221111112222221212122112222122222111111111111111111111", "positions_angstrom": [[9.284, 8.017, 17.232], [5.324, 8.832, 10.185], [2.929, 8.618, 11.331], [8.796, 9.217, 13.104], [3.697, 8.297, 17.43], [1.683, 9.349, 6.218], [9.21, 6.821, 9.936], [3.358, 4.165, 8.814], [4.925, 0.256, 5.976], [8.419, 8.054, 10.653], [9.61, 0.079, 6.403], [5.833, 0.377, 8.443], [3.904, 2.849, 11.648], [0.012, 7.313, 9.095], [5.95, 8.423, 5.646], [5.747, 9.278, 8.712], [8.342, 1.565, 10.283], [1.492, 6.315, 13.19], [7.364, 8.308, 6.49], [6.297, 1.094, 12.396], [2.105, 6.207, 8.062], [4.504, 5.456, 13.86], [8.967, 1.576, 6.224], [8.568, 6.767, 17.983], [4.511, 8.769, 7.767], [5.131, 7.207, 12.076], [7.072, 8.589, 8.074], [4.584, 9.181, 6.173], [9.05, 0.09, 10.676], [4.649, 4.341, 11.477], [1.116, 0.447, 8.523], [4.877, 1.868, 12.489], [8.209, 4.13, 6.915], [3.106, 8.949, 5.495], [5.94, 9.972, 12.696], [0.084, 4.214, 12.741], [6.824, 1.328, 10.848], [9.101, 1.254, 19.431], [8.014, 2.541, 7.147], [8.266, 6.064, 8.815], [9.229, 9.192, 11.5], [0.682, 6.831, 7.69], [0.907, 7.991, 6.612], [2.525, 3.089, 12.386], [5.57, 8.532, 13.309], [1.533, 2.036, 8.508], [8.421, 8.056, 14.249], [8.243, 2.182, 8.718], [1.695, 5.282, 10.663], [2.145, 10.183, 7.53], [6.48, 2.259, 6.739], [1.62, 9.634, 11.396], [10.131, 0.107, 7.96], [10.202, 5.732, 7.034], [7.395, 1.753, 13.348], [7.892, 6.78, 6.321], [8.597, 5.654, 7.265], [3.987, 2.076, 7.548], [8.492, 9.428, 6.083], [9.804, 5.997, 11.202], [0.676, 5.485, 11.95], [3.844, 6.547, 9.889], [9.237, 2.562, 11.216], [5.31, 1.259, 7.18], [0.48, 10.253, 5.524], [3.614, 2.108, 10.208], [3.064, 2.584, 8.746], [1.43, 10.423, 9.992], [6.808, 7.844, 14.046], [2.675, 5.5, 9.381], [4.212, 7.819, 10.765], [5.382, 5.348, 12.513], [0.284, 8.714, 11.53], [2.825, 4.388, 18.318], [1.908, 9.372, 22.691], [0.166, 7.447, 16.664], [8.811, 9.497, 20.175], [2.695, 0.946, 18.294], [8.907, 9.372, 22.69], [5.512, 0.989, 20.372], [1.47, 8.165, 20.619], [3.659, 9.046, 24.504], [3.745, 0.08, 20.858], [9.206, 9.345, 18.178], [1.666, 6.36, 19.44], [1.904, 1.399, 22.49], [1.935, 4.379, 20.126], [7.576, 7.853, 20.317], [3.68, 5.064, 20.929], [5.408, 4.12, 22.69], [10.47, 4.909, 20.872], [8.908, 4.124, 22.693], [5.569, 7.547, 20.436], [5.544, 9.303, 19.54], [3.657, 1.353, 24.444], [0.157, 6.605, 24.454], [3.659, 10.484, 22.973], [8.73, 4.108, 19.11], [7.158, 6.604, 24.449], [1.909, 4.123, 22.688], [4.198, 2.694, 20.033], [6.9, 2.69, 20.403], [0.928, 3.619, 15.578], [5.494, 4.249, 20.003], [0.16, 3.794, 24.503], [7.037, 5.426, 20.853], [5.407, 7.899, 24.08], [0.157, 10.486, 22.974], [3.142, 6.755, 14.324], [7.156, 3.794, 24.505], [10.254, 2.098, 14.366], [0.157, 9.047, 24.503], [8.905, 1.4, 22.493], [5.502, 1.083, 18.359], [3.24, 6.53, 18.168], [10.061, 7.696, 20.326], [3.487, 7.939, 20.158], [9.265, 2.907, 20.554], [8.779, 6.144, 19.906], [8.907, 7.9, 24.08], [8.909, 6.651, 22.496], [3.659, 6.603, 24.452], [5.407, 2.648, 24.079], [5.405, 1.399, 22.493], [0.157, 1.353, 24.446], [3.673, 9.694, 18.832], [7.156, 9.045, 24.504], [1.626, 0.227, 12.536], [5.405, 6.647, 22.496], [9.255, 6.72, 14.185], [8.908, 2.648, 24.079], [1.907, 7.901, 24.083], [4.209, 8.446, 14.144], [7.251, 0.023, 20.954], [0.158, 5.238, 22.98], [5.409, 9.37, 22.688], [3.659, 5.237, 22.978], [7.158, 1.352, 24.45], [0.748, 0.756, 18.906], [7.158, 5.236, 22.978], [1.906, 6.651, 22.499], [1.908, 2.648, 24.076], [7.159, 10.486, 22.976], [3.658, 3.794, 24.503], [5.108, 6.217, 19.017], [5.766, 3.792, 18.089], [2.015, 10.12, 15.309], [6.916, 5.052, 12.636], [0.743, 2.127, 12.337], [9.266, 0.491, 15.744], [3.498, 1.375, 15.594], [8.383, 3.619, 13.029], [0.179, 1.001, 17.102], [7.406, 2.406, 18.118], [2.527, 6.2, 16.041], [3.978, 2.564, 17.858], [7.818, 1.625, 16.313], [8.61, 8.748, 15.763], [10.365, 3.233, 15.061], [0.157, 10.142, 20.864], [0.791, 2.613, 19.934], [9.311, 3.997, 15.093], [0.258, 5.835, 15.384], [2.75, 0.49, 15.46], [1.621, 9.317, 19.032]]}, "structure_after_r2SCAN": {"cell_angstrom": [10.5, 10.5, 30.0], "elements": "Si O O O O Si Si O O O Si O Si O O Si Si O Si Si O O O O O O O Si O O Si O O O O O O O Si O Si Si O O Si O Si O O O O Si O O O O Si O O O Si O O Si O O Si O O Si Si Si O O O O Hf O O Hf Hf O O O O O Hf O O O O O Hf O O O Hf O O O O O O Hf O O Hf Hf Hf O O O O O Hf O O Hf Hf Hf O O Hf O O Hf O O O O Hf Hf O O Hf O Hf O Hf Hf O Hf Hf O O O O O Tm Tm O Tm O Tm O Tm O O C O O O Tm C O", "tags": "111110100100100011010101010011010011110010011010100100100001111001011011112111211211121112121122212211112122121221111112222221212122112222122222111111111111111111111", "positions_angstrom": [[8.853, 7.708, 16.861], [5.314, 8.826, 10.171], [2.862, 8.63, 11.175], [8.633, 9.063, 12.948], [2.723, 7.892, 16.561], [1.683, 9.349, 6.218], [9.202, 6.818, 9.91], [3.358, 4.165, 8.814], [4.925, 0.256, 5.976], [8.386, 8.081, 10.515], [9.61, 0.079, 6.403], [5.833, 0.377, 8.443], [3.816, 2.892, 11.676], [0.012, 7.313, 9.095], [5.95, 8.423, 5.646], [5.747, 9.278, 8.712], [8.263, 1.6, 10.267], [1.386, 6.482, 13.046], [7.364, 8.308, 6.49], [6.219, 1.094, 12.328], [2.105, 6.207, 8.062], [4.248, 5.735, 13.944], [8.967, 1.576, 6.224], [7.939, 6.472, 17.376], [4.511, 8.769, 7.767], [4.983, 7.237, 12.026], [7.072, 8.589, 8.074], [4.584, 9.181, 6.173], [9.006, 0.147, 10.694], [4.411, 4.436, 11.557], [1.116, 0.447, 8.523], [4.86, 1.955, 12.488], [8.209, 4.13, 6.915], [3.106, 8.949, 5.495], [5.872, 9.99, 12.608], [0.064, 4.25, 12.761], [6.738, 1.351, 10.774], [7.905, 0.89, 18.802], [8.014, 2.541, 7.147], [8.266, 6.064, 8.815], [9.166, 9.189, 11.407], [0.682, 6.831, 7.69], [0.907, 7.991, 6.612], [2.415, 3.042, 12.382], [5.375, 8.573, 13.225], [1.533, 2.036, 8.508], [8.21, 7.764, 13.953], [8.243, 2.182, 8.718], [1.631, 5.266, 10.61], [2.145, 10.183, 7.53], [6.48, 2.259, 6.739], [1.59, 9.632, 11.37], [10.131, 0.107, 7.96], [10.202, 5.732, 7.034], [7.442, 1.678, 13.197], [7.892, 6.78, 6.321], [8.597, 5.654, 7.265], [3.987, 2.076, 7.548], [8.492, 9.428, 6.083], [9.731, 5.966, 11.17], [0.646, 5.534, 11.933], [3.849, 6.546, 9.818], [9.153, 2.646, 11.118], [5.31, 1.259, 7.18], [0.48, 10.253, 5.524], [3.594, 2.128, 10.217], [3.064, 2.584, 8.746], [1.359, 10.476, 10.0], [6.595, 7.742, 13.849], [2.675, 5.5, 9.381], [4.16, 7.82, 10.7], [5.112, 5.452, 12.625], [0.225, 8.758, 11.485], [1.642, 4.108, 17.812], [0.757, 9.074, 22.022], [-0.222, 7.029, 16.475], [7.719, 9.207, 19.599], [1.53, 0.598, 17.585], [7.755, 9.074, 22.02], [4.341, 0.666, 19.711], [0.4, 7.87, 20.024], [2.507, 8.747, 23.835], [2.597, -0.274, 20.162], [8.552, 9.052, 17.75], [0.542, 6.013, 19.015], [0.752, 1.101, 21.82], [0.787, 4.02, 19.606], [6.516, 7.527, 19.497], [2.58, 4.757, 20.282], [4.256, 3.822, 22.02], [9.296, 4.567, 20.234], [7.757, 3.826, 22.024], [4.521, 7.185, 19.756], [4.451, 8.939, 18.831], [2.506, 1.055, 23.775], [-0.995, 6.307, 23.785], [2.508, 10.186, 22.304], [7.576, 3.784, 18.456], [6.006, 6.306, 23.78], [0.757, 3.825, 22.019], [3.043, 2.384, 19.356], [5.741, 2.342, 19.688], [0.637, 3.119, 15.489], [4.372, 3.903, 19.295], [-0.991, 3.496, 23.834], [5.895, 5.148, 20.172], [4.256, 7.601, 23.41], [-0.995, 10.188, 22.305], [2.808, 6.985, 14.517], [6.005, 3.496, 23.836], [10.04, 1.773, 14.016], [-0.995, 8.749, 23.834], [7.754, 1.102, 21.824], [4.239, 0.688, 17.689], [2.094, 6.179, 17.708], [8.995, 7.404, 19.816], [2.434, 7.591, 19.413], [8.092, 2.57, 19.88], [7.741, 5.824, 19.284], [7.755, 7.602, 23.411], [7.757, 6.353, 21.826], [2.507, 6.305, 23.782], [4.255, 2.35, 23.41], [4.254, 1.101, 21.824], [-0.994, 1.055, 23.777], [2.614, 9.373, 18.091], [6.004, 8.747, 23.835], [1.669, 0.237, 12.484], [4.254, 6.349, 21.827], [8.936, 6.36, 13.852], [7.756, 2.35, 23.41], [0.755, 7.603, 23.414], [4.014, 8.612, 14.014], [6.08, -0.319, 20.299], [-0.994, 4.94, 22.311], [4.257, 9.072, 22.018], [2.507, 4.939, 22.309], [6.007, 1.054, 23.781], [-0.4, 0.389, 18.266], [6.006, 4.937, 22.309], [0.755, 6.353, 21.83], [0.756, 2.35, 23.406], [6.007, 10.188, 22.307], [2.506, 3.496, 23.834], [4.036, 5.861, 18.341], [4.61, 3.381, 17.381], [1.136, 9.482, 14.854], [6.633, 5.042, 12.698], [0.649, 2.08, 12.161], [8.292, 0.302, 14.976], [2.57, 0.805, 15.028], [8.274, 3.763, 12.854], [-1.044, 0.949, 16.525], [6.242, 1.956, 17.395], [1.98, 5.627, 15.656], [2.737, 2.278, 17.151], [6.552, 0.905, 15.679], [8.443, 8.468, 15.387], [10.118, 2.754, 14.884], [-0.925, 9.874, 20.225], [-0.389, 2.267, 19.293], [9.06, 3.538, 14.929], [-0.064, 5.374, 15.152], [1.842, -0.096, 14.931], [0.61, 8.96, 18.378]]}, "notes_on_the_results": {"known_limit": "Where our DFT code holds a lanthanide's 4f shell in the core, it uses pslibrary's PAW files with an added f projector. That projector was set by agreement with VASP, so a repeat in VASP isn't wholly independent. "}, "run_times": ["melt and quench of 2 cells with the learned potential PET-MAD, 64 runs (165 atoms): 2,733 to 6,020 s each on 4 vCPUs (AMD EPYC).", "r²SCAN relaxation in our DFT code, 126 runs (165 atoms): 150 to 1,183 s each on 16 vCPUs (AMD EPYC, Intel Xeon).", "HSE06 single point in our DFT code, 4 runs (165 atoms): 540 to 1,807 s each on 16 vCPUs (AMD EPYC, Intel Xeon)."]}